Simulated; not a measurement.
{"formula": "SrMg6In4", "space_group": "P-6m2", "property": "plasma frequency and Fermi velocity", "method": {"name": "r²SCAN", "program": "The DFT code and BoltzTraP2 26.3.1", "known_error": "In our tests on 28 metals, its plasma frequencies missed the measured ones by 13% in the median and were mostly too high, most of all in the magnets Fe and FeSn, at 1.7 and 2.6 times the measured."}, "notes": ["BoltzTraP2 interpolated the bands from 450 irreducible k-points. The sums over the Fermi surface are at 300 K, without spin–orbit coupling. The plasma frequency is Drude's, unscreened. All electrons are taken to have one mean free path λ, which isn't calculated. Correlations that make electrons heavier are left out."], "values": {"plasma_frequency_eV": 4.01, "rms_fermi_velocity_1e5_m_per_s": 7.14, "resistivity_times_mean_free_path_1e-16_ohm_m2": 22.8, "lowest_plasma_frequency_eV": 3.82, "highest_plasma_frequency_eV": 4.37, "resistivity_times_mean_free_path_along_best_axis_1e-16_ohm_m2": 19.1, "resistivity_times_mean_free_path_along_worst_axis_1e-16_ohm_m2": 25.3}, "structure": {"cell": {"a": 8.325, "c": 4.645}, "sites": [["Sr", "1a", 0, 0, 0], ["Mg", "3j", 0.5336, 0.4664, 0], ["Mg", "3k", 0.2073, 0.7927, 0.5], ["In", "1c", "1/3", "2/3", 0], ["In", "3k", 0.8004, 0.1996, 0.5]], "relaxed_in": "r²SCAN", "starting_structure": "a calculated one from the Alexandria database"}, "ground_state": {"method": "r²SCAN", "program": "dft", "energy_above_hull_meV_per_atom": 17, "magnetic_order": "none"}, "notes_on_the_results": {"notes": ["The plasma frequency is 3.82 eV in the ab plane and 4.37 along c, with a root mean square of 4.01. On their own k-mesh, these sums have 0.31 states per eV and atom at the Fermi level.", "The resistivity times λ is 25.3 × 10⁻¹⁶ Ω m² in the ab plane and 19.1 along c, with a harmonic mean of 22.8."]}, "run_times": {"this_property": ["r²SCAN single point with band energies (11 atoms, 225 k-points, bands at 42 k-points): 27 s on 4 vCPUs (AMD EPYC).", "r²SCAN single point with band energies, 6 runs (11 atoms, 225 k-points): from 16 s (bands at 80 k-points) to 41 s (bands at 450 k-points) on 16 vCPUs (AMD EPYC), summing to 2.6 min.", "BoltzTraP2, band interpolation and Boltzmann transport, 4 runs (11 atoms, 7 bands): from 6 s (42 irreducible k-points) to 9 s (450 irreducible k-points) on 4 vCPUs (AMD EPYC), summing to 30 s.", "Together these used 45 vCPU-minutes."]}}